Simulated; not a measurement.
{"formula": "ZrO2", "space_group": "Pca2_1", "property": "a calculation that gave no result", "of": {"calculation": "a search for hops in a learned potential", "settings": {"ion": "O", "by": "interstitial"}}, "method": {"name": "a search for hops in a learned potential, for the crystal as relaxed in r²SCAN", "program": "UPET 0.3.1, and the DFT code"}, "notes": ["The remaining notes are on the crystal's structure and ground state.", "The gap in r²SCAN is typically 20 to 30% too narrow, by our tests."], "caution": "Some of these results are doubtful; see the notes after them.", "structure": {"cell": {"a": 5.287, "b": 5.073, "c": 5.098}, "sites": [["Zr", "4a", 0.0306, 0.2335, 0], ["O", "4a", 0.1341, 0.4322, 0.3584], ["O", "4a", 0.2294, 0.9636, 0.7512]], "relaxed_in": "r²SCAN", "starting_structure": "a calculated one from the Materials Project"}, "ground_state": {"method": "r²SCAN", "program": "dft", "energy_above_hull_meV_per_atom": 17, "magnetic_order": "none"}, "notes_on_the_results": {"notes": ["No barrier is given for interstitial O, since the search in the learned potential failed to reach the saddle of a hop that may decide the barrier, and a second search, in PET-OMat, gave no sound path either. So DFT had no sound path to calculate. The search ran in the learned potential PET-MAD, in a supercell of 48 atoms that repeats every 8.9 Å, with the crystal's lattice held. The interstitial and its saddles were then relaxed again in a cell of 288 atoms (14.7 Å), whose energies are given. The potential has no notion of charge. The interstitial can rest in several forms. Form A is a pair of O atoms 1.46 Å apart that share one O1 site. Form B, which is 0.60 eV higher, is at (0.71, 0.19, 0.22), with 2 Zr at 2.13 Å and 1 O at 1.45 Å. Energies are counted from the interstitial's lowest form. The interstitial's lowest hops are one from form A to form A, in which 3 atoms move together, by 2.68, 2.44 and 0.77 Å, with its saddle at 0.89 eV; one from form A to form B, in which 2 atoms move together, by 3.21 and 0.84 Å, at 0.92 eV (1.26 in the smaller cell); one from form A to form A, in which 2 atoms move together, by 1.78 and 0.77 Å, at 1.11 eV in the smaller cell; one from form A to form B, in which 3 atoms move together, by 2.68, 0.84 and 0.77 Å, at 1.25 eV in the smaller cell. A saddle that is given only for the smaller cell couldn't be followed into the larger. Of 40 candidate hops, 4 were followed to a saddle. As the potential relaxes them, without DFT, the hops that it followed to a saddle cross the crystal along ⟨021⟩ at 0.89 eV, which is at best an upper limit. That figure doesn't count as a value. Halfway along, and roughly relaxed by the potential in the smaller cell, one hop whose saddle wasn't reached lies at 0.69 eV. The search broke down there, so that is no result. Every barrier, place, length and energy here, but the perfect crystal's, comes from structures that the learned potential relaxed and DFT didn't. Fixed settings of the search for hops, unless a run says otherwise: BFGS relaxes the defect's forms to 0.015 eV/Å or for 150 steps, whichever comes first. A band starts with 5 to 9 images between its ends, and has springs of 1 eV/Å² and the improved tangent. FIRE moves it to 0.3 eV/Å or for 25 steps, and then, with its top image climbing and looser limits for the others, to 0.04 eV/Å or for 80 steps. A band that passes a resting place is split there. A top image that hasn't settled is then moved on its own, by BFGS. A hop is given up if its ends relax to other places, if over 0.12 eV/Å is left on its top image, or if an atom jumps over 2.2 Å between images. In a larger cell BFGS relaxes each form and saddle to 0.01 eV/Å or for 110 steps, with a saddle kept from moving along its band. Any band still running 120 minutes into the search is stopped, and so is any relaxation at 180 minutes. Within one search, any second potential only recalculates the energies, with no atom moved, and its figures aren't given here.", "In hindsight, the atoms don't move in step in the hop whose moves are 1.78 and 0.77 Å, though they're said to move together. At the top of its path, at least one of them has under a third of the fastest one's pace, for the length of its move.", "The remaining notes are on the crystal's structure and ground state.", "The crystal lies 17 meV per atom above another structure of this formula, a measured one (COD 2300296) in space group P2_1/c."]}, "run_times": {"this_calculation": ["The learned potential PET-MAD, relaxations and nudged elastic bands for an interstitial's hops (49 atoms, at least 4 paths, minima and saddles relaxed again with 289 atoms): 35 min on 16 vCPUs (Intel Xeon).", "The learned potential PET-OMat, relaxations and nudged elastic bands for an interstitial's hops (49 atoms, at least 6 paths, minima and saddles relaxed again with 289 atoms): 39 min on 16 vCPUs (Intel Xeon).", "Together these used 20 vCPU-hours."]}}